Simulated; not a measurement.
{"formula": "Rh2SbAs", "space_group": "P2_1/m", "property": "optical response and colour of a metal", "method": {"name": "r²SCAN", "program": "dft", "known_error": "In our tests on 21 metals, its reflectance near 633 nm missed the measured one by 4 percentage points in the median, but by 19 to 28 in copper, TiN and AuAl₂, and in an earlier test by 38 in VN."}, "notes": ["The spectrum is that of independent particles, without local fields or spin–orbit coupling. The free electrons' damping isn't calculated, but taken as 0.1 eV. The transitions between bands are smeared by 0.1 eV, and their lifetimes, which would smooth peaks and dips, are left out.", "A reflectance is a flat surface's at normal incidence, and the colour is that of its mirror reflection in daylight. They and ε are means over polarisations. The film is free-standing and has that mean ε, and the sunlight is AM1.5G. The sphere is far smaller than the wavelength, and a value for a range is a mean over photon energy.", "The lowest plasmon is taken as the first energy at which ε₁ rises through zero with an ε₂ under 2, or under 5 if that zero is sharp. The strongest peak of energy loss can lie far higher. Over 8 eV ε₁ often grazes zero, so the plasmon can be many eV wide, and another zero could have counted. Its energy hasn't been tested against measurement."], "structure": {"cell": {"a": 5.825, "b": 3.763, "c": 6.265, "beta": 90.5}, "sites": [["Rh", "2e", 0.0024, 0.25, 0.2141], ["Rh", "2e", 0.4937, 0.25, 0.3173], ["Sb", "2e", 0.2997, 0.25, 0.9077], ["As", "2e", 0.8004, 0.25, 0.5835]], "relaxed_in": "r²SCAN", "starting_structure": "a calculated one from the Open Quantum Materials Database"}, "values": {"unscreened_plasma_energy_of_free_electrons_eV": 3.15, "least_unscreened_plasma_energy_over_polarisations_eV": 2.66, "polarisation_of_plasmon_and_onset": "in the direction in which the crystal conducts best", "lowest_plasmon_eV": 19.94, "interband_onset_eV": null, "reflectance_percent": {"450 nm": 46, "550 nm": 50, "633 nm": 51, "650 nm": 51}, "permittivity_at_633_nm": {"ε1": 8.0, "ε2": 20}, "interband_ε2": {"0.5 eV": 46, "0.75 eV": 32, "1 eV": 21, "1.25 eV": 20, "1.5 eV": 21, "2 eV": 21, "3 eV": 14, "5 eV": 14}, "colour_CIELAB": {"L*": 76, "a*": 0, "b*": 4, "C*": 4}, "sunlight_absorbed_by_an_opaque_piece_percent": 49, "daylight_through_a_10_nm_film_percent": 24, "width_of_hyperbolic_range_eV": 0.0, "absorption_of_a_small_sphere_in_water_um2_per_um3": {"400 to 700 nm": 13, "700 to 1350 nm": 4.9}, "mean_interband_ε2_from_800_to_2500_nm": 26}, "ground_state": {"method": "r²SCAN", "program": "dft", "energy_above_hull_meV_per_atom": 37, "magnetic_order": "none"}, "notes_on_the_results": {"notes": ["The free electrons' plasma energy is 3.15 eV (3.6 along b, 3.1 along c and 2.7 along a). The plasmon is given for light polarised in the direction in which the crystal conducts best. That polarisation's ε₁ first rises through zero at 1.04 eV, but with an ε₂ of 24 that is too damped to count as a plasmon. The lowest zero that is sharp, or has little loss, is the plasmon at 19.94 eV.", "For light polarised in the direction in which the crystal conducts best, the ε₂ of the transitions between bands is already over 1 at 0.3 eV, the lowest energy that is looked at, so no onset is given. A clear window, in which it stays under 1 just above the plasmon, is looked for only where the plasmon lies under 5 eV.", "At 633 nm, depending on the polarisation, the reflectance runs from 45 to 55%, a contrast of 9 points by the unrounded values.", "The absorption of a small sphere of it in water has no strong, clear peak between 0.5 and 5 eV, but rises to 36 μm² per μm³ by 5 eV. The sphere's plasmon needs ε₁ near −3.5 and a small ε₂.", "From 0.35 eV to 1.04 eV, ε₁ is negative for one polarisation and positive for another, and that is the widest of several such stretches. But to count as hyperbolic it has to be larger in size than ε₂ in both, and no such range is 0.05 eV wide. Within that stretch it comes nearest at 0.84 eV, where ε is −14 + 35i along b and 9.1 + 21i at 42° from c.", "The remaining notes are on the crystal's structure and ground state.", "Another structure of this formula, one from Alexandria in space group P2_1/c, lies 5 meV per atom below the crystal."]}, "run_times": {"this_property": ["r²SCAN single point with independent-particle optics (8 atoms, 432 k-points, 216-point k-mesh for the optics, 127 bands, k·p interpolation between the k-points): 95 s on 4 vCPUs (AMD EPYC)."]}}